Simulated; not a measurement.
{"step": "NO* → N* + O*", "face": "TiN(100)", "about": "Part of a network of reactions for the thermal atomic layer deposition of TiN on itself. The slab was cut from the crystal at rev-vdW-DF2's lattice (a = 4.230 Å), and is 6.4 Å thick, with its lowest 50% of atoms held and N and Ti outermost. In rev-vdW-DF2 it had the lowest surface energy of 6 endings with the film's own formula, of 6 low-index faces that aren't polar, each in its smallest cell. In rev-vdW-DF2's tests of this slab with Cl, CO and an adatom, a finer k-mesh than the energies' moved an energy of adsorption by up to 0.03 eV (1.4%), a wider cell (where the site was the same) by 0.010 eV (0.5%), and more held layers by 0.12 eV (6.2%), where the percentages are of those energies' mean size. Its low work function can bring the program's warning of density in the vacuum, but 7.5 Å more vacuum moved the energies of NH₃, NH₂ and Br by under 0.001 eV (0.1% of their binding). Vibrations are taken on a rigid slab, so by the reduced mass the stretch of a bond to one of its N, other than H's, can be a quarter or more too low.", "method": "Plane-wave PAW DFT in our DFT code. rev-vdW-DF2 made the structures and vibrations, from starts that learned potentials proposed, and r²SCAN+rVV10, optB88-vdW and RPBE are single points on those structures. optB88-vdW is close kin to rev-vdW-DF2, so their agreement shows little, and RPBE has no dispersion, so it binds large fragments too weakly. A star marks what is adsorbed. Each fragment is alone in its cell on a clean face, where a film that grows is crowded and rough. Energies are electronic, with no zero-point energy unless they say so. The slab is Ti48N48, with its lowest 48 atoms held, in a cell of 1.07 nm² by 22.5 Å, with a dipole correction. Its k-mesh is 2×2 shifted for structures and 3×3 for energies, which are extrapolated from a Gaussian smearing of 0.2 eV. Each energy had a search for lower electronic states. rev-vdW-DF2's also tested for a magnet, and the other methods have spin only where it found one. Wavenumbers are with the slab held still, so by the reduced mass the stretch of a bond to one of its atoms is too low, by up to about half where that atom is much the lighter. Reactants and products are each at their lowest found, and apart, from runs that aren't among those timed here. Atoms count as bonded within 1.22 times the sum of their covalent radii plus 0.1 Å, and hollows of different stacking aren't told apart.", "search": "The learned potential PET-MAD began 18 scans and 40 guesses with the bonds half made, and refined the lowest, which it also tried at 24 other places. Another learned potential climbed from 32 copies of the lowest tops. DFT tried 2 of the lowest paths, and a lower one may exist. Moves between sites and conformers are taken to be faster than the step. One calculator jumped between all these structures, which is the likely cause of any warning on its trajectory's energy.", "known_errors": ["Against 15 barriers of small molecules on Ru, Rh, Ir and NiAl, derived from measurements (three are those of functionals that match molecular beams, one of them RPBE), the mean absolute error was 0.41 eV (46% of the mean size) in rev-vdW-DF2, 0.50 (55%) in r²SCAN+rVV10, 0.35 (39%) in optB88-vdW and 0.16 (18%) in RPBE. On average rev-vdW-DF2 put the 7 from the gas 0.56 eV (77%) too low, the 5 splittings on the surface 0.29 eV (31%) too low and the 3 recombinations 0.28 eV (22%) too high. In rev-vdW-DF2, 29 differences between them of over 0.2 eV (0.87 on average) were 58% off, and 86% had the right sign. So rev-vdW-DF2 missed our pass mark (0.2 eV and 25%, with differences under 50% off and 85% right in sign). RPBE met it. Trends between faces are barely tested. No measured case had a halogen, a precursor or a large ligand, or was on Mo or a silicide.", "A random 162 steps were searched again on PET-MAD alone, about three times as hard and from another seed. In rev-vdW-DF2 its top was over 0.1 eV lower (about 14% of a typical barrier) in 24, and that much higher in 11. Only 10 of the lower ones were converged saddles that lead to the products, and those were at most 0.5 eV lower.", "As a test of the program alone, VASP made r²SCAN+rVV10 single points on the same structures for 1099 steps of smaller fragments without spin. Its barriers differed from our DFT code's by a mean 0.004 eV (0.6% of their mean size), and by at most 0.03."], "outcome": "The top is a saddle that was converged on DFT's forces, with a negative curvature along its mode. DFT relaxations from its two sides gave the structures before and after it. Those could stop at 0.05 eV/Å, so either may be a shelf and no true minimum.", "top_above_the_reactants_eV": {"rev-vdW-DF2": 0.88, "r²SCAN+rVV10": 0.98, "optB88-vdW": 0.92, "RPBE": 0.93, "range": "0.10 eV, 11% of their mean size (0.10 eV without RPBE)"}, "reaction_energy_eV": {"rev-vdW-DF2": -1.08, "r²SCAN+rVV10": -1.26, "optB88-vdW": -1.12, "RPBE": -1.21, "range": "0.18 eV, 15% of their mean size (0.18 eV without RPBE)", "signs": "agree"}, "rates": {"about": "By transition-state theory, at kT/h over the highest in free energy of the top and the two sides, with no tunnelling, diffusion or count of equivalent paths. Where two fragments meet, a constant is per site, and is to be multiplied by both coverages. The adsorbate's atoms vibrate harmonically on a rigid slab, with imaginary modes and those under 50 cm⁻¹ raised to that, which understates the entropy of what is loosely bound.", "°C": [200, 300, 400], "forward": {"rev-vdW-DF2_zero_point_change_to_the_top_eV": -0.03, "rev-vdW-DF2_prefactor_over_the_top_at_300_°C_per_s": "5.8e+12", "log10_rate_constant_per_s": {"rev-vdW-DF2": [3.7, 5.3, 6.4], "r²SCAN+rVV10": [2.6, 4.4, 5.7], "optB88-vdW": [3.2, 4.9, 6.1], "RPBE": [3.2, 4.9, 6.1], "range": [1.1, 0.9, 0.7], "range_without_RPBE": [1.1, 0.9, 0.7]}}, "backward": {"rev-vdW-DF2_zero_point_change_to_the_top_eV": -0.03, "rev-vdW-DF2_prefactor_over_the_top_at_300_°C_per_s": "5.3e+12", "log10_rate_constant_per_s": {"rev-vdW-DF2": [-7.9, -4.2, -1.7], "r²SCAN+rVV10": [-10.8, -6.7, -3.8], "optB88-vdW": [-8.8, -5.0, -2.3], "RPBE": [-9.8, -5.8, -3.0], "range": [2.9, 2.5, 2.1], "range_without_RPBE": [2.9, 2.5, 2.1]}}}, "in_rev-vdW-DF2": {"apart": {"NO*": "N to 2 Ti; O to 1 Ti", "N*": "N to 1 N and 2 Ti", "O*": "O to 1 Ti"}, "along_the_path": {"before": {"eV_against_the_top_on_the_structures_mesh": -0.18, "parting_N1–O2_Å": 1.42, "bonded": "N to 1 N and 2 Ti; O to 1 Ti"}, "top": {"eV_against_the_top_on_the_structures_mesh": 0.0, "parting_N1–O2_Å": 1.73, "bonded": "N to 1 N and 2 Ti; O to 1 Ti"}, "after": {"eV_against_the_top_on_the_structures_mesh": -1.79, "parting_N1–O2_Å": 3.16, "bonded": "N to 1 N and 2 Ti; O to 1 Ti"}}, "at_the_top": {"bonds_to_the_slab_Å": {"N1–N(s)": [1.37], "N1–Ti(s)": [2.09, 2.46], "O2–Ti(s)": [1.79]}, "own_bonds_Å": {"N1–O2": 1.73}, "bader_charge_e": -1.08, "bader_charges_e": {"N1": -0.34, "O2": -0.74}, "work_function_eV": {"clean": 3.17, "with_it": 3.93}, "d_band_centre_of_the_bonded_atoms_when_clean_eV": 0.79, "largest_move_of_a_slab_atom_Å": 0.37, "wavenumbers_cm-1": "407i 195 245 416 619 709", "structure_Å": "N1 0.00 0.00 1.25; O2 -1.60 0.13 1.89; Ti(s) -2.23 0.11 0.21; Ti(s) 0.33 -1.59 -0.08; N(s) -0.05 0.61 0.03"}}, "run_times": ["a search for a fragment's poses with the learned potential PET-MAD (98 atoms): 198 s on 16 vCPUs (Intel Xeon).", "a search for a step's saddles with the learned potential PET-MAD (98 atoms): 1,265 s on 16 vCPUs (Intel Xeon).", "rev-vdW-DF2 search for a saddle and its ends in our DFT code, with the learned potential PET-MAD choosing the steps (98 atoms): 688 s on 16 vCPUs (Intel Xeon).", "rev-vdW-DF2 relaxation of a slab in our DFT code (96 atoms): 72 s on 16 vCPUs (Intel Xeon).", "rev-vdW-DF2 single point on a slab in our DFT code, with a search for lower electronic states, 3 runs (96 to 98 atoms): 50 to 417 s each on 16 vCPUs (AMD EPYC, Intel Xeon).", "r²SCAN+rVV10 single point on a slab in our DFT code, with a search for lower electronic states, 2 runs (96 to 98 atoms): 131 to 289 s each on 16 vCPUs (AMD EPYC, Intel Xeon).", "optB88-vdW single point on a slab in our DFT code, with a search for lower electronic states, 2 runs (96 to 98 atoms): 98 to 105 s each on 16 vCPUs (Intel Xeon).", "RPBE single point on a slab in our DFT code, with a search for lower electronic states, 2 runs (96 to 98 atoms): 47 to 173 s each on 16 vCPUs (Intel Xeon).", "searches for saddles and their ends with a learned potential, and not DFT (98 atoms): 16 s on one shared H100.", "rev-vdW-DF2 force constants of an adsorbate by finite differences in our DFT code (98 atoms): 156 s on 16 vCPUs (AMD EPYC)."]}